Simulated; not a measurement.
{"formula": "BaIn3Bi", "space_group": "I4mm", "property": "orbital make-up of the electronic states", "method": {"name": "r²SCAN+rVV10, with Löwdin's projections of the states", "program": "our DFT code", "known_error": "In our tests on 61 crystals, our DFT code and VASP agreed within 0.05 eV on a centre and 1 point on a share nine times in ten, but another choice of orbitals often changes a share by 10 to 60% of itself, and typically moves a centre by 0.1 eV, or by 0.3 for an early metal's d and 0.7 for a metal's p."}, "notes": ["Our DFT code projects the states on free atoms' orbitals, made orthogonal by Löwdin's method, and our own script averages over energy, so counts and shares are approximate.", "A shell's centre is the mean energy of the middle 80% of its filled states, over all its element's atoms, and its marks are the means around their 10% and 90% points. Its count includes its share of the bonds, so a formally empty shell has one too.", "Energies are from the Fermi level, and states are counted down to −17 eV. A shell may have gaps between its marks, so its centre is a mean and needn't be a level. Weight in a distant band can pull a mark far out, and the centre too.", "Densities of states are of both spins, and are converged to about 5%, except beside narrow peaks and in dips. Those at the Fermi level are averaged over about 0.1 eV, so beside a steep edge they take in its tail.", "The rest of the states lies in shells that aren't named, such as most elements' outer s, or in no orbital, as between the atoms. Most metals' empty p shells aren't projected on, so their neighbours' counts and shares take in part of that weight.", "The empty d shell of Ba is projected on for the shares, and not for the counts.", "The d shell of Ba is wide enough to take in part of the neighbours' states, so its weight at the Fermi level can be too high.", "These states are calculated without spin–orbit coupling, which would split Ba 5p, Bi 6p and In 5p."], "values": {"filled_shells": {"Ba 5p": {"electrons_per_atom": 6.0, "centre_eV": -14.56, "lower_mark_eV": -14.7, "upper_mark_eV": -14.4}, "In 5s": {"electrons_per_atom": 1.2, "centre_eV": -5.4, "lower_mark_eV": -8.4, "upper_mark_eV": -1.3}, "In 5p": {"electrons_per_atom": 2.1, "centre_eV": null, "lower_mark_eV": null, "upper_mark_eV": -0.6}, "Bi 6s": {"electrons_per_atom": 1.8, "centre_eV": -10.97, "lower_mark_eV": -11.8, "upper_mark_eV": -5.0}, "Bi 6p": {"electrons_per_atom": 3.7, "centre_eV": -2.79, "lower_mark_eV": -5.8, "upper_mark_eV": -0.8}}, "states_at_the_fermi_level_per_eV_per_atom": 0.37, "mean_states_per_eV_per_atom_in_ranges_from_the_fermi_level": {"−1.5 to 0 eV": 0.4, "−0.3 to 0 eV": 0.35, "0 to 0.3 eV": 0.33, "0 to 1.5 eV": 0.56}, "shares_at_the_fermi_level_percent": {"In 5p": 41, "In 5s": 19, "Bi 6p": 19, "Ba 5d": 14, "Bi 6s": 2, "the rest": 5}, "states_at_the_fermi_level_per_eV_per_atom_of_its_element": {"Ba 5d": 0.26, "In 5s": 0.12, "In 5p": 0.25, "Bi 6s": 0.041, "Bi 6p": 0.34}}, "structure": {"cell": {"a": 4.884, "c": 13.572}, "sites": [["Ba", "2a", 0, 0, 0], ["In", "2a", 0, 0, 0.3706], ["In", "4b", 0, 0.5, 0.2519], ["Bi", "2a", 0, 0, 0.5971]], "relaxed_in": "r²SCAN+rVV10", "starting_structure": "a calculated one from the Alexandria database"}, "ground_state": {"method": "r²SCAN+rVV10", "program": "our DFT code", "energy_above_hull_meV_per_atom": 98, "magnetic_order": "none"}, "notes_on_the_results": {"notes": ["Part of In 5p lies far down, among the s bands, which pull its lower mark down to −8.8 eV, and can pull its centre too, which comes out at −3.21 eV, so neither is given as a value.", "Within 1.5 eV of the Fermi level the density of states, per eV and atom and averaged over about 0.1 eV, is highest (0.72) at +1.10 eV. Within 1.5 eV of the Fermi level it is lowest (0.20) at −1.35 eV."]}, "run_times": {"this_property": ["Our DFT code, r²SCAN+rVV10 single point with density of states, 2 runs (5 atoms, 8×8×8 k-mesh, 14×14×14 k-mesh for the density of states): 20 to 30 s each on 16 vCPUs (AMD EPYC).", "Of these, the runs added for the analysis of the shells (methods run: r²SCAN+rVV10) used 8.0 vCPU-minutes.", "Of these, the runs added for the analysis of the Fermi level (methods run: r²SCAN+rVV10) used 5.3 vCPU-minutes.", "A calculation may also rest on runs that weren't added for it."]}}